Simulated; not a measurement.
{"material": "amorphous SiO₂/largely crystalline HfO₂ with an oxide layer of 75% P and 25% Nb", "family": "dipole layers between amorphous silica and largely crystalline hafnia", "design": {"dopant": "Nb", "codopant": "P", "share": 75}, "added_cations_1e14_per_cm2": {"Nb": 1.81, "P": 5.44}, "method": "Learned potentials made this structure. NEP89 quenched the two films, and PET-MAD relaxed them, and then, with every mass set to 25 u, melted the middle of the stack at 5000 K, held it at 3200 K for 4.5 ps, cooled it to 1400 K in 9 ps and then to 100 K, and relaxed it. r²SCAN at 500 eV (PAW, Γ point, dipole correction) then relaxed it for up to 12 steps, towards 0.12 eV/Å. Atoms tagged 0 stayed where the potentials put them, and those tagged 2 moved as one body. The undoped stacks' and crystalline oxides' values were calculated beforehand in the DFT code, with the same PAW files. A threshold shift is the vacuum step of a blank, which is the same stack with a layer of HfO₂, less this stack's. Each film's order is measured by the strongest Bragg peak of its outermost 12 cations, which is 1 in a perfect crystal. With only that many atoms, even a glass has a sizeable peak by chance. They are mostly atoms that are held during the melt, so either film can be less ordered nearer the layer. A cell counts only if a chain of bonds to oxygen joins the silica to the hafnia. By our own rule, a bond is within 1.25 times the sum of two covalent radii, or 3.1 Å for Ag, Cd, Hg, Tl, Pb, Bi and Po. This test wasn't applied to the blank's cells, or to those of the check against measurements. In trials with P alone, no chain of bonds joined the silica to the hafnia in 3 of 16 cells. The shift of such a cell is that of two separate faces with the oxide between them, and not of a bonded gate stack.", "check_against_measurements": "This method missed its check: for six elements, differences between mean shifts were 0.32 V off, where 0.25 was allowed and predicting no change gives 0.44. That supports a large change's direction, and not its size. The other quantities are unchecked. No measured shift was compared for Nb. No measured shift was compared for P.", "limits": "There is no silicon channel, gate metal or fixed charge, and the layer was put at the interface by hand. The potentials have no explicit long-range electrostatics. PET-MAD's energies favour large dipoles more than r²SCAN's do, so it probably exaggerates differences between layers. The slab's free faces can set its gap. The melt's height is fixed by an assumed volume for each oxide, which the added thickness mostly repeats.", "zero_of_the_shifts": "The blank only adds HfO₂ to HfO₂, which should shift nothing, yet its vacuum step lies 0.26 ± 0.05 V from that of the stack with no layer, for an unknown cause. So the zero of these shifts is unsure by about that much, and those from the blank were mostly more negative than the measured ones.", "threshold_shift_of_all_cells_V": {"mean": -0.595, "standard_error": 0.086, "cells": 114, "mean_from_the_stack_with_no_layer": -0.318}, "r2SCAN": {"vacuum_step_hafnia_less_silica_eV": -0.236, "slab_gap_eV": 2.792, "highest_filled_state_shares": {"O": 0.94, "Si": 0.0, "Hf": 0.06, "P": 0.0, "Nb": 0.0}, "lowest_empty_state_shares": {"O": 0.29, "Si": 0.01, "Hf": 0.0, "P": 0.02, "Nb": 0.68}, "threshold_shift_V": -0.538, "largest_force_left_eV_per_angstrom": 0.062, "dopants": {"Nb": {"effective_coordination_number": 4.14, "oxygen_bond_angstrom": 1.91, "share_of_its_oxygens_on_Si": 0.1, "share_of_its_oxygens_on_Hf": 0.5}, "P": {"effective_coordination_number": 3.9, "oxygen_bond_angstrom": 1.535, "share_of_its_oxygens_on_Si": 0.05, "share_of_its_oxygens_on_Hf": 0.62}}, "strongest_Bragg_peak_of_the_outermost": {"Hf": 1.0, "Si": 0.51}, "fewest_bonds_to_cut_to_part_the_films": 2, "Si_O_Si_bridges": 47, "oxygens_on_one_Si": 2, "O_O_bonds": 0}, "structure_from_the_learned_potentials": {"cell_angstrom": [10.5, 10.5, 30.0], "elements": "O O O O O O Si O O O O Si O Si O O O O O O Si Si O O O Si O O Si Si O O Si O O O Si Si O O O Si O Si O Si O O O O O Si Si Si O O Si Si O Si O Si O Si O O O Si O O O Si O O O Hf O O O Hf Hf Hf O O O Hf Hf O O O O O O O O O O O Hf O O Hf O Hf O Hf O O Hf Hf O O Hf O O Hf Hf Hf O O O O O Hf Hf Hf O O O O O O Hf O O O Hf Hf O O Hf Hf O O O O O P O Nb O O O O O O P O O O P O O P Nb P P O O O O O", "tags": "1000110101101101010001000110101111010011010010111001100011011011001000101211222212112122121222211111122121122121211221122221211112122112111222121111111111111111111111111111", "positions_angstrom": [[0.203, 0.196, 17.524], [0.661, 9.747, 8.074], [6.392, 0.08, 5.809], [7.056, 6.276, 7.699], [9.107, 1.079, 11.647], [6.559, 4.397, 9.507], [3.548, 4.322, 8.32], [0.756, 0.293, 12.874], [1.014, 5.761, 5.451], [2.249, 8.608, 9.909], [6.275, 7.263, 13.202], [2.032, 4.522, 5.75], [3.733, 6.986, 11.501], [6.391, 9.279, 9.867], [0.21, 8.219, 5.956], [8.563, 2.048, 9.341], [8.786, 9.761, 6.798], [3.599, 5.42, 9.481], [6.623, 9.384, 8.223], [3.448, 2.837, 8.968], [7.683, 5.137, 8.629], [3.491, 8.515, 10.958], [4.848, 4.446, 7.351], [6.923, 8.059, 5.873], [3.56, 4.6, 5.098], [10.32, 6.048, 9.402], [4.97, 4.539, 11.589], [0.083, 6.417, 7.862], [1.665, 9.998, 9.301], [8.781, 2.547, 7.823], [7.059, 7.995, 10.664], [2.459, 4.645, 11.775], [1.59, 9.431, 13.089], [2.948, 9.435, 12.202], [0.452, 0.403, 5.695], [0.606, 2.772, 11.758], [10.4, 6.648, 6.252], [6.131, 1.59, 6.376], [0.592, 4.698, 9.909], [8.837, 7.438, 12.499], [1.228, 3.154, 5.301], [0.903, 4.34, 11.481], [7.602, 1.926, 6.935], [0.953, 1.858, 6.262], [0.125, 7.215, 10.492], [5.069, 4.354, 5.744], [8.742, 5.819, 9.615], [4.825, 9.117, 10.284], [7.022, 2.732, 11.417], [2.431, 1.623, 6.871], [10.278, 2.245, 7.316], [0.219, 1.194, 11.626], [7.863, 1.512, 10.706], [3.51, 1.493, 8.063], [5.62, 2.829, 5.424], [5.017, 1.381, 7.53], [7.346, 7.063, 12.0], [6.494, 4.245, 11.125], [8.871, 6.285, 5.766], [3.698, 5.404, 11.093], [0.883, 0.491, 10.321], [7.275, 6.494, 6.107], [7.35, 5.443, 11.778], [10.331, 7.021, 12.086], [2.263, 4.556, 7.362], [8.531, 4.134, 7.691], [6.936, 0.206, 10.452], [10.399, 9.663, 6.628], [6.222, 5.468, 5.352], [3.064, 0.186, 8.873], [0.804, 8.044, 12.883], [7.186, 9.444, 6.688], [4.428, 1.346, 17.245], [4.155, 10.212, 24.89], [3.167, 6.169, 15.109], [7.002, 4.607, 18.222], [9.391, 2.565, 22.888], [7.651, 7.772, 24.844], [7.657, 10.214, 24.893], [5.902, 3.813, 24.472], [5.764, 2.394, 20.743], [7.654, 1.154, 23.367], [10.497, 4.837, 18.327], [8.075, 4.046, 19.717], [4.152, 2.519, 24.839], [9.595, 8.137, 20.85], [4.157, 6.399, 23.366], [9.404, 0.035, 23.079], [8.173, 5.609, 16.981], [4.152, 4.962, 24.898], [6.894, 9.707, 17.748], [2.397, 2.559, 22.887], [0.657, 4.958, 24.902], [9.399, 7.813, 22.887], [5.906, 0.036, 23.075], [5.959, 6.242, 19.053], [2.908, 9.976, 19.276], [5.762, 4.886, 14.656], [2.078, 2.831, 20.842], [2.83, 7.116, 19.035], [0.93, 1.117, 21.203], [5.907, 9.064, 24.465], [5.9, 2.562, 22.884], [1.035, 3.426, 17.342], [7.652, 4.963, 24.902], [9.705, 6.687, 17.304], [1.176, 8.842, 20.618], [0.647, 2.516, 24.843], [9.401, 3.813, 24.477], [4.021, 5.357, 18.849], [5.906, 5.283, 23.082], [2.959, 4.41, 20.072], [7.654, 6.402, 23.372], [4.194, 6.727, 21.208], [9.635, 9.931, 19.837], [2.408, 9.061, 24.465], [0.658, 6.396, 23.37], [7.75, 0.144, 19.678], [0.414, 3.792, 21.04], [2.413, 7.808, 22.88], [7.647, 2.52, 24.845], [4.161, 7.769, 24.838], [9.405, 5.286, 23.09], [9.724, 5.067, 20.303], [4.154, 1.15, 23.365], [4.717, 10.085, 18.344], [0.332, 6.519, 21.274], [8.581, 0.322, 16.147], [9.43, 7.049, 19.183], [0.662, 7.767, 24.837], [8.783, 8.406, 16.689], [2.406, 5.281, 23.08], [9.405, 9.065, 24.47], [4.007, 1.715, 21.222], [1.575, 2.181, 18.869], [0.655, 10.208, 24.896], [0.993, 0.177, 19.493], [6.178, 7.37, 20.735], [5.396, 3.771, 19.39], [2.402, 0.033, 23.076], [0.653, 1.148, 23.369], [2.403, 3.812, 24.472], [1.992, 9.482, 14.708], [5.907, 7.811, 22.88], [3.616, 9.322, 16.686], [6.843, 9.332, 15.219], [0.084, 5.43, 12.392], [3.76, 1.758, 15.968], [7.514, 1.357, 21.205], [5.118, 6.847, 14.674], [5.817, 0.881, 19.377], [8.67, 1.438, 18.363], [3.869, 0.574, 14.91], [4.998, 4.681, 17.03], [4.88, 8.79, 19.927], [6.844, 3.29, 16.45], [1.997, 5.752, 16.007], [4.262, 8.64, 14.347], [4.629, 2.846, 15.241], [1.088, 4.619, 15.522], [9.52, 1.08, 17.146], [2.364, 2.234, 16.109], [5.694, 7.168, 16.23], [7.7, 9.46, 16.392], [2.97, 8.177, 20.461], [3.451, 9.557, 15.213], [5.626, 3.941, 15.841], [7.527, 8.878, 20.621], [10.005, 2.376, 16.503], [2.557, 5.048, 17.322], [7.912, 6.426, 21.258], [1.098, 6.932, 16.405]]}, "structure_after_r2SCAN": {"cell_angstrom": [10.5, 10.5, 30.0], "elements": "O O O O O O Si O O O O Si O Si O O O O O O Si Si O O O Si O O Si Si O O Si O O O Si Si O O O Si O Si O Si O O O O O Si Si Si O O Si Si O Si O Si O Si O O O Si O O O Si O O O Hf O O O Hf Hf Hf O O O Hf Hf O O O O O O O O O O O Hf O O Hf O Hf O Hf O O Hf Hf O O Hf O O Hf Hf Hf O O O O O Hf Hf Hf O O O O O O Hf O O O Hf Hf O O Hf Hf O O O O O P O Nb O O O O O O P O O O P O O P Nb P P O O O O O", "tags": "1000110101101101010001000110101111010011010010111001100011011011001000101211222212112122121222211111122121122121211221122221211112122112111222121111111111111111111111111111", "positions_angstrom": [[0.64, 0.356, 17.371], [0.661, 9.747, 8.074], [6.392, 0.08, 5.809], [7.056, 6.276, 7.699], [9.137, 1.065, 11.649], [6.572, 4.402, 9.517], [3.548, 4.322, 8.32], [0.801, 0.26, 12.883], [1.014, 5.761, 5.451], [2.295, 8.586, 9.873], [6.435, 7.426, 13.082], [2.032, 4.522, 5.75], [3.752, 6.98, 11.494], [6.444, 9.292, 9.86], [0.21, 8.219, 5.956], [8.582, 2.053, 9.343], [8.786, 9.761, 6.798], [3.632, 5.422, 9.476], [6.623, 9.384, 8.223], [3.448, 2.837, 8.968], [7.683, 5.137, 8.629], [3.536, 8.502, 10.928], [4.848, 4.446, 7.351], [6.923, 8.059, 5.873], [3.56, 4.6, 5.098], [10.348, 6.019, 9.402], [5.025, 4.565, 11.601], [0.083, 6.417, 7.862], [1.678, 9.977, 9.299], [8.781, 2.547, 7.823], [7.2, 8.024, 10.575], [2.512, 4.59, 11.731], [1.705, 9.44, 13.097], [3.014, 9.458, 12.144], [0.452, 0.403, 5.695], [0.644, 2.74, 11.761], [10.4, 6.648, 6.252], [6.131, 1.59, 6.376], [0.595, 4.653, 9.903], [8.972, 7.454, 12.442], [1.228, 3.154, 5.301], [0.949, 4.303, 11.472], [7.602, 1.926, 6.935], [0.953, 1.858, 6.262], [0.227, 7.174, 10.48], [5.069, 4.354, 5.744], [8.764, 5.824, 9.598], [4.888, 9.075, 10.27], [7.082, 2.758, 11.432], [2.431, 1.623, 6.871], [10.278, 2.245, 7.316], [0.249, 1.161, 11.645], [7.895, 1.521, 10.719], [3.51, 1.493, 8.063], [5.62, 2.829, 5.424], [5.017, 1.381, 7.53], [7.487, 7.106, 11.915], [6.547, 4.27, 11.141], [8.871, 6.285, 5.766], [3.738, 5.398, 11.092], [0.891, 0.449, 10.332], [7.275, 6.494, 6.107], [7.419, 5.479, 11.748], [10.468, 7.012, 12.086], [2.263, 4.556, 7.362], [8.531, 4.134, 7.691], [6.952, 0.232, 10.443], [10.399, 9.663, 6.628], [6.222, 5.468, 5.352], [3.064, 0.186, 8.873], [0.943, 8.024, 12.909], [7.186, 9.444, 6.688], [4.86, 1.494, 17.058], [4.64, 10.405, 24.727], [3.482, 6.32, 14.931], [7.434, 4.746, 18.071], [9.876, 2.758, 22.725], [8.136, 7.965, 24.681], [8.142, 10.408, 24.729], [6.387, 4.006, 24.309], [6.237, 2.573, 20.582], [8.138, 1.348, 23.204], [10.894, 5.031, 18.186], [8.523, 4.218, 19.554], [4.637, 2.712, 24.676], [10.079, 8.339, 20.692], [4.642, 6.592, 23.203], [9.889, 0.228, 22.915], [8.558, 5.795, 16.837], [4.636, 5.155, 24.735], [7.346, 9.888, 17.592], [2.882, 2.752, 22.724], [1.142, 5.152, 24.739], [9.884, 8.006, 22.724], [6.391, 0.229, 22.912], [6.415, 6.403, 18.89], [3.395, 10.192, 19.166], [6.14, 5.074, 14.521], [2.54, 3.028, 20.691], [3.289, 7.32, 18.869], [1.414, 1.305, 21.044], [6.391, 9.257, 24.301], [6.385, 2.756, 22.721], [1.44, 3.615, 17.23], [8.137, 5.157, 24.739], [10.085, 6.873, 17.151], [1.642, 9.034, 20.439], [1.132, 2.71, 24.68], [9.886, 4.007, 24.314], [4.465, 5.55, 18.682], [6.39, 5.476, 22.919], [3.385, 4.604, 19.876], [8.139, 6.595, 23.209], [4.67, 6.905, 21.042], [10.098, 10.151, 19.712], [2.892, 9.254, 24.302], [1.143, 6.589, 23.207], [8.205, 0.314, 19.525], [0.884, 3.998, 20.894], [2.898, 8.001, 22.717], [8.131, 2.714, 24.682], [4.646, 7.963, 24.675], [9.89, 5.48, 22.927], [10.167, 5.259, 20.168], [4.638, 1.343, 23.202], [5.168, 10.259, 18.188], [0.804, 6.712, 21.1], [9.029, 0.489, 15.969], [9.868, 7.273, 19.018], [1.147, 7.96, 24.674], [9.174, 8.569, 16.471], [2.89, 5.474, 22.917], [9.89, 9.259, 24.307], [4.481, 1.921, 21.066], [2.003, 2.368, 18.72], [1.14, 10.401, 24.732], [1.457, 0.366, 19.341], [6.656, 7.536, 20.565], [5.83, 3.95, 19.243], [2.887, 0.226, 22.913], [1.138, 1.342, 23.206], [2.888, 4.006, 24.309], [2.248, 9.585, 14.664], [6.391, 8.005, 22.717], [3.947, 9.516, 16.576], [7.216, 9.555, 15.068], [0.177, 5.416, 12.395], [4.163, 1.935, 15.806], [7.986, 1.532, 21.04], [5.377, 7.007, 14.613], [6.259, 1.055, 19.222], [9.097, 1.606, 18.185], [4.112, 0.738, 14.756], [5.371, 4.793, 16.868], [5.358, 8.954, 19.758], [7.268, 3.459, 16.267], [2.337, 5.938, 15.886], [4.546, 8.817, 14.234], [5.084, 2.96, 15.047], [1.413, 4.827, 15.405], [9.963, 1.242, 16.98], [2.809, 2.51, 15.986], [5.963, 7.377, 16.163], [8.111, 9.65, 16.217], [3.443, 8.36, 20.305], [3.729, 9.72, 15.107], [6.036, 4.091, 15.677], [7.999, 9.044, 20.455], [10.458, 2.538, 16.345], [2.942, 5.262, 17.179], [8.389, 6.588, 21.093], [1.488, 7.15, 16.272]]}, "notes_on_the_results": {"note": "This is one small cell. Its step scatters from cell to cell by 0.6 to 1.2 V, depending on the layer, so only the mean of many is a prediction. A state's shares are as the DFT code divides it among the atoms, and another division would give other shares. In 30 of the 114 cells in the mean, cutting 3 bonds or fewer would part the two films. The other 84 have a mean shift of −0.62 ± 0.10 V."}, "run_times": ["melt and quench of 2 cells with the learned potential PET-MAD, 64 runs (172 atoms): 2,128 to 6,033 s each on 4 vCPUs (AMD EPYC, Intel Xeon).", "r²SCAN relaxation, 127 runs (172 atoms): 105 to 955 s each on 16 vCPUs (AMD EPYC, Intel Xeon).", "HSE06 single point, 3 runs (172 atoms): 422 to 523 s each on 16 vCPUs (AMD EPYC, Intel Xeon)."]}